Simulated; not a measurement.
{"title": "H* + H* → H₂(g), at the two atoms of one dimer (Si–H and Si–H) on otherwise Cl-covered Si(001)-2×1", "sort": "recombinative desorption", "process": "epitaxy on Si from the vapour, or its doping, pretreatment or contamination", "equation": "H* + H* → H₂(g)", "surface": "Cl-covered Si(001)-2×1: rows of dimers, eight to a cell. Each dangling bond bears Cl, except at the reacting site. The site is the two atoms of one dimer (Si and Si), which each bear H. In the equation, * marks a group on the surface.", "series": [{"series": "recombinative desorption, as the cover of the other sites changes (reaction: H* + H* → H₂(g); crystal: Si; face: (001)-2×1; at the two atoms of one dimer (Si–H and Si–H))", "what_changes": "the cover of the other sites", "here": "Cl"}, {"series": "recombinative desorption, as the reaction changes (crystal: Si; face: (001)-2×1; cover of the other sites: Cl; site: the two atoms of one dimer)", "what_changes": "the reaction", "here": "H* + H* → H₂(g), at the two atoms of one dimer (Si–H and Si–H)"}, {"series": "recombinative desorption, as the crystal changes (reaction: H* + H* → H₂(g); face: (001)-2×1; cover of the other sites: Cl; site: the two atoms of one dimer)", "what_changes": "the crystal", "here": "Si, at the two atoms of one dimer (Si–H and Si–H)"}, {"series": "recombinative desorption, as the face changes (reaction: H* + H* → H₂(g); crystal: Si; cover of the other sites: Cl)", "what_changes": "the face", "here": "(001)-2×1, at the two atoms of one dimer (Si–H and Si–H)"}, {"series": "recombinative desorption, as the site's atoms change (reaction: H* + H* → H₂(g); crystal: Si; face: (001)-2×1; cover of the other sites: Cl; site: the two atoms of one dimer)", "what_changes": "the site's atoms", "here": "at the two atoms of one dimer (Si–H and Si–H)"}], "method": {"slab": "The slab has 7 atomic layers, and was built at the bulk's r²SCAN+rVV10 lattice constants. Its lowest two layers are held, as is the underside's ending of H. The top's reconstruction and cover were chosen, and weren't tested against others. For this record DFT relaxed all but the 64 held atoms of the slab's 160 (Si₁₁₂H₃₄Cl₁₄), in a periodic cell of 15.37 by 15.37 Å at 90° (2.36 nm²) that is 25 Å high.", "dft": "Plane-wave PAW DFT in our DFT code, with a cutoff of 510 eV (around which the plane waves fade out), the single k-point (0.25, 0.25), Gaussian smearing of 0.02 eV and a dipole correction. Each gas is one molecule in a box, at the same cutoff. Structures were converged on r²SCAN+rVV10's own forces, to 0.03 eV/Å unless a doubt says otherwise, by our optimiser, in which a learned potential only chooses the next point. Each energy is then a single point with a search for lower electronic states, magnetic ones included. The values in HSE06-D3(BJ), rev-vdW-DF2 and RPBE are such single points on r²SCAN+rVV10's structures, and not those methods' own minima or saddles. RPBE has no dispersion term, so can put a state that dispersion binds, as it does a large adsorbed molecule, far too high. The values on a finer k-mesh are single points on the same structures. VASP 6.6.1 repeated r²SCAN+rVV10's single points, with its own PAW datasets and a cutoff of 600 eV.", "search": "Paths were searched with the potential PET-MAD (PET-MAD-S 1.6, learned from r²SCAN without spin), with D3(BJ) added. From 3 choices of reacting atoms it relaxed 96 poses with the bonds half made, tried to climb from 3 of them to saddles, and drove the bonds from 10 other starts, and found 13 paths, repeats included. 2 of the lowest paths were then tried in DFT. The record gives one that runs downhill from the gas if there is one, and otherwise the lowest, preferring those without side reactions. Each saddle has a negative curvature in DFT, and was followed down on both sides. A lower path, or another reaction altogether, may exist.", "clusters": "A value “on a cluster” is the slab's in HSE06-D3(BJ), plus the named method's less HSE06-D3(BJ)'s on H14Si9, which is cut from each structure around the reacting atoms, with H on its 12 cut bonds. A gas is its own cluster. Those runs are our DFT code's, all-electron and scalar-relativistic, with the functionals in x2c-TZVPPall with added diffuse functions, and with no counterpoise correction. CCSD(T) is on restricted Hartree–Fock orbitals, with a frozen core and frozen natural orbitals, in x2c-TZVPPall, and MP2 adds the step to x2c-QZVPPall with diffuse functions, without extrapolating. Whatever the cluster leaves out, such as most of a molecule's binding by dispersion, stays the hybrid's. As a test of the cut, the change from r²SCAN+rVV10 to HSE06-D3(BJ) in the barrier differs by 0.03 eV between cluster and slab, or 1% of that value.", "zero_point_terms": "They are harmonic, from the vibrations of 8 atoms at and around the reacting bonds, with all the others held. Each is for r²SCAN+rVV10's own states, and needn't suit a method whose value is between others."}, "known_errors": ["This sort of step missed our check against measurements. Against 6 measured barriers to the desorption of H₂ from Si, Ge and diamond, and of HCl and HBr from Ge, with zero-point terms added and the lowest of our mechanisms for each, r²SCAN+rVV10 was off by 0.33 eV on average (15% of their mean size), and too high in 4. On the same structures the error was 0.34 eV (15%) in HSE06-D3(BJ), 0.43 eV (19%) in rev-vdW-DF2, 0.49 eV (21%) in RPBE. Of 8 differences over 0.3 eV between those cases, r²SCAN+rVV10 had the right sign in 8, and was off by 0.63 eV (39%) on average. Most of the references rest on desorption peaks with an assumed prefactor, and are uncertain by about 15%. The largest misses, on diamond, are each for one mechanism. ", "In 94 random steps of this kind, a second search with two to four times the tries found a path more than 0.1 eV lower, or one with no barrier, in 6, where barriers averaged 1.0 eV. Six slower ones hadn't ended, and neither search can find a mechanism that wasn't among its routes.", "On our structures, mostly of non-metals, VASP's single points repeated 133 of r²SCAN+rVV10's barriers to 0.008 eV on average (1% of their mean size), and 159 reaction energies to 0.012 eV (1%). A finer k-mesh moved such values by under 0.01 eV on average (under 1%), and by 0.17 eV at most.", "Energies are electronic ones, extrapolated to no smearing, with no zero-point, thermal or entropy terms and no spin–orbit coupling. They hold for this slab and coverage, and the slab's size wasn't varied for this case."], "reacting_bonds": {"site_and_mechanism": "the two groups join and leave", "bonds_to_form": ["H159–H160"], "bonds_to_break": ["Si11–H159", "Si12–H160"], "pairs_that_the_search_drew_together": ["Si11–H160"]}, "outcome": "One saddle was found on the path.", "values": [{"quantity": "barrier", "definition": "The energy of the saddle less that of the surface before the step.", "eV": {"r²SCAN+rVV10": 2.67, "CCSD(T) on a cluster": 2.86, "HSE06-D3(BJ)": 2.63, "rev-vdW-DF2": 2.5, "RPBE": 2.52, "ωB97M-V on a cluster": 2.85, "r²SCAN+rVV10 on a finer k-mesh": 2.67, "r²SCAN+rVV10 in VASP": 2.68}, "agreement": "The slab's 3 methods with dispersion span 0.17 eV, or 6% of r²SCAN+rVV10's value.", "zero_point_term_to_add_eV": {"r²SCAN+rVV10": -0.1}}, {"quantity": "reverse barrier", "definition": "The energy of the saddle less that of the path's end.", "eV": {"r²SCAN+rVV10": 0.47, "CCSD(T) on a cluster": 0.69, "HSE06-D3(BJ)": 0.5, "rev-vdW-DF2": 0.58, "RPBE": 0.62, "ωB97M-V on a cluster": 0.63, "r²SCAN+rVV10 on a finer k-mesh": 0.47, "r²SCAN+rVV10 in VASP": 0.46}, "agreement": "The slab's 3 methods with dispersion span 0.11 eV, or 23% of r²SCAN+rVV10's value.", "zero_point_term_to_add_eV": {"r²SCAN+rVV10": 0.01}}, {"quantity": "reaction energy", "definition": "The energy of the products apart less that of the surface before the step. It's negative where the step releases energy. The surface after is the lowest of 3 relaxed forms.", "eV": {"r²SCAN+rVV10": 2.28, "CCSD(T) on a cluster": 2.25, "HSE06-D3(BJ)": 2.25, "rev-vdW-DF2": 2.02, "RPBE": 1.88, "ωB97M-V on a cluster": 2.35, "r²SCAN+rVV10 on a finer k-mesh": 2.28, "r²SCAN+rVV10 in VASP": 2.3}, "agreement": "The slab's 3 methods with dispersion agree on the sign, and span 0.26 eV, or 11% of r²SCAN+rVV10's value. RPBE, without dispersion, has the same sign as r²SCAN+rVV10.", "zero_point_term_to_add_eV": {"r²SCAN+rVV10": -0.16}}, {"quantity": "reaction energy before anything leaves", "definition": "The energy of the path's end less that of the surface before the step.", "eV": {"r²SCAN+rVV10": 2.2, "CCSD(T) on a cluster": 2.17, "HSE06-D3(BJ)": 2.13, "rev-vdW-DF2": 1.92, "RPBE": 1.9, "ωB97M-V on a cluster": 2.23, "r²SCAN+rVV10 on a finer k-mesh": 2.2, "r²SCAN+rVV10 in VASP": 2.22}, "agreement": "The slab's 3 methods with dispersion agree on the sign, and span 0.28 eV, or 13% of r²SCAN+rVV10's value. RPBE, without dispersion, has the same sign as r²SCAN+rVV10.", "zero_point_term_to_add_eV": {"r²SCAN+rVV10": -0.11}}, {"quantity": "desorption energy of what leaves", "definition": "The energy of the products apart less that of the path's end. It includes the surface's relaxation afterwards, and no barrier to it was searched for.", "eV": {"r²SCAN+rVV10": 0.08, "CCSD(T) on a cluster": 0.08, "HSE06-D3(BJ)": 0.12, "rev-vdW-DF2": 0.09, "RPBE": -0.03, "ωB97M-V on a cluster": 0.12, "r²SCAN+rVV10 on a finer k-mesh": 0.08, "r²SCAN+rVV10 in VASP": 0.08}, "agreement": "The slab's 3 methods with dispersion agree on the sign, and span 0.04 eV.", "zero_point_term_to_add_eV": {"r²SCAN+rVV10": -0.05}}], "rate_constants": {"about": "log₁₀ of rates in s⁻¹ over one saddle at one site, by harmonic transition-state theory. Each takes its method's energies, and r²SCAN+rVV10's quantum vibrations of the atoms that the zero-point terms cover, with those under 50 cm⁻¹ raised to that. The spread is that of the methods with dispersion. It isn't the whole error, since tunnelling, other paths, anharmonic motion and the other atoms' entropy are left out. None is given where a barrier is too low for the theory, or from a molecule that the method binds by under 3kT. They haven't been checked against measurements, and aren't rates of growth or etching.", "tables": [{"of": "From the surface before the step over the saddle.", "rates": [{"celsius": 400, "log10_per_second": {"r²SCAN+rVV10": -6.1, "CCSD(T) on a cluster": -7.5, "HSE06-D3(BJ)": -5.8, "rev-vdW-DF2": -4.8, "RPBE": -5.0, "ωB97M-V on a cluster": -7.5}, "spread_in_decades": 2.7}, {"celsius": 600, "log10_per_second": {"r²SCAN+rVV10": -1.6, "CCSD(T) on a cluster": -2.7, "HSE06-D3(BJ)": -1.4, "rev-vdW-DF2": -0.6, "RPBE": -0.8, "ωB97M-V on a cluster": -2.7}, "spread_in_decades": 2.1}, {"celsius": 800, "log10_per_second": {"r²SCAN+rVV10": 1.2, "CCSD(T) on a cluster": 0.3, "HSE06-D3(BJ)": 1.4, "rev-vdW-DF2": 2.0, "RPBE": 1.9, "ωB97M-V on a cluster": 0.4}, "spread_in_decades": 1.7}, {"celsius": 1000, "log10_per_second": {"r²SCAN+rVV10": 3.2, "CCSD(T) on a cluster": 2.4, "HSE06-D3(BJ)": 3.3, "rev-vdW-DF2": 3.8, "RPBE": 3.7, "ωB97M-V on a cluster": 2.4}, "spread_in_decades": 1.4}]}]}, "notes": ["HSE06-D3(BJ)'s values, and those on a cluster that build on them, are less sure, since the program warned of the path's end and the surface after the step (dispersion reference change)."], "states": {"about": "All of these are r²SCAN+rVV10's, unless a key names another method. An atom's number is its place in the cell, and a bonded neighbour is any atom within about 1.3 times the sum of the covalent radii, which at a saddle can be a mere contact. Energies count from the surface before the step, with any arriving gas far away. An imaginary wavenumber is from DFT's curvature along a direction that the optimiser's model gave, so its size is a lower limit. Stiff vibrations are the harmonic ones above 1300 cm⁻¹, of the atoms around the reacting bonds alone. Bader's charges are left out where their basins were doubtful, and on a slab with covalent bonds between like atoms, where their signs can mislead. Löwdin's are on another scale, and are too positive by the electrons that their orbitals miss, as their mean shows. A slab's gap and edges are those of the whole thin slab at its k-points, surface states and underside included, so they aren't the material's own. Those points omit Γ, so they can overstate even the slab's gap, and serve only to compare states. Where a molecule has no bound empty level, its LUMO is a state of its box. The dipole is the whole cell's, and is positive where its positive end is on top.", "in_order": [{"state": "the surface before the step", "is": "a minimum", "energy_eV": 0.0, "lengths_Å": {"H159–H160": 3.52, "Si11–H159": 1.49, "Si12–H160": 1.49, "Si11–H160": 3.27}, "stiff_vibrations_per_cm": [2184, 2189], "bonded_neighbours_Å": {"Si11": "H159 1.49, Si27 2.36, Si23 2.36, Si12 2.41", "Si12": "H160 1.49, Si24 2.36, Si28 2.36, Si11 2.41", "H159": "Si11 1.49", "H160": "Si12 1.49"}, "loewdin_charges_e": {"Si11": 0.17, "Si12": 0.17, "H159": -0.02, "H160": -0.02, "mean of all atoms": 0.04}, "gap_eV": {"r²SCAN+rVV10": 1.85, "HSE06-D3(BJ)": 2.31}, "band_edges_from_the_vacuum_eV": {"r²SCAN+rVV10": {"highest_filled": -6.3, "lowest_empty": -4.45}, "HSE06-D3(BJ)": {"highest_filled": -6.63, "lowest_empty": -4.31}}, "dipole_e_Å": -1.08}, {"state": "the path's start", "is": "a minimum", "energy_eV": 0.0, "lengths_Å": {"H159–H160": 3.51, "Si11–H159": 1.49, "Si12–H160": 1.49, "Si11–H160": 3.27}}, {"state": "the saddle", "is": "a saddle", "energy_eV": 2.67, "lengths_Å": {"H159–H160": 0.98, "Si11–H159": 1.67, "Si12–H160": 2.1, "Si11–H160": 1.72}, "angles_deg": {"Si11–H159–H160": 76, "Si12–H160–H159": 149}, "imaginary_wavenumber_per_cm": 899, "stiff_vibrations_per_cm": [1467, 1850], "bonded_neighbours_Å": {"Si11": "H159 1.67, H160 1.72, Si23 2.34, Si27 2.34, Si12 2.42", "Si12": "Si24 2.38, Si28 2.38, Si11 2.42", "H159": "H160 0.98, Si11 1.67", "H160": "H159 0.98, Si11 1.72"}, "loewdin_charges_e": {"Si11": 0.26, "Si12": -0.17, "H159": 0.07, "H160": 0.17, "mean of all atoms": 0.04}, "gap_eV": {"r²SCAN+rVV10": 1.54, "HSE06-D3(BJ)": 1.93}, "dipole_e_Å": -1.04}, {"state": "the path's end", "is": "a minimum", "energy_eV": 2.2, "lengths_Å": {"H159–H160": 0.75, "Si11–H159": 3.04, "Si12–H160": 3.84, "Si11–H160": 2.91}, "stiff_vibrations_per_cm": [4346], "bonded_neighbours_Å": {"Si11": "Si12 2.31, Si23 2.33, Si27 2.33", "Si12": "Si11 2.31, Si24 2.39, Si28 2.39", "H159": "H160 0.75", "H160": "H159 0.75"}, "loewdin_charges_e": {"Si11": 0.26, "Si12": -0.09, "H159": 0.04, "H160": 0.04, "mean of all atoms": 0.04}, "gap_eV": {"r²SCAN+rVV10": 1.23, "HSE06-D3(BJ)": 1.62}, "dipole_e_Å": -1.1}, {"state": "the surface after the step", "is": "a minimum", "bonded_neighbours_Å": {"Si11": "Si12 2.30, Si23 2.33, Si27 2.33", "Si12": "Si11 2.30, Si24 2.38, Si28 2.38"}, "loewdin_charges_e": {"Si11": 0.24, "Si12": -0.08, "mean of all atoms": 0.04}, "gap_eV": {"r²SCAN+rVV10": 1.17, "HSE06-D3(BJ)": 1.56}, "band_edges_from_the_vacuum_eV": {"r²SCAN+rVV10": {"highest_filled": -6.07, "lowest_empty": -4.9}, "HSE06-D3(BJ)": {"highest_filled": -6.33, "lowest_empty": -4.77}}, "dipole_e_Å": -1.12}, {"state": "the leaving gas", "is": "a molecule of H₂", "lengths_Å": {"H159–H160": 0.74}, "stiff_vibrations_per_cm": [4429], "bonded_neighbours_Å": {"H159": "H160 0.74", "H160": "H159 0.74"}, "loewdin_charges_e": {"H159": 0.04, "H160": 0.04, "mean of all atoms": 0.04}, "homo_lumo_gap_eV": {"r²SCAN+rVV10": 10.91, "HSE06-D3(BJ)": 11.49}}]}, "structures": {"about": "Positions in Å of the reacting groups and the atoms that hold them, with the vacuum along +z. The slab is periodic in its plane, so two bonded atoms may be printed a cell apart. The minima and saddles are r²SCAN+rVV10's.", "the path's start": "Si11 8.40 7.69 15.01; Si12 10.81 7.69 15.01; Si23 7.79 5.78 13.77; Si24 11.43 5.78 13.77; Si27 7.79 9.59 13.77; Si28 11.43 9.59 13.77; H159 7.86 7.69 16.39; H160 11.36 7.69 16.39", "the saddle": "Si11 8.60 7.69 14.68; Si12 10.96 7.69 15.22; Si23 7.79 5.71 13.73; Si24 11.42 5.83 13.80; Si27 7.79 9.67 13.73; Si28 11.42 9.54 13.80; H159 8.19 7.69 16.30; H160 9.17 7.69 16.30", "the path's end": "Si11 8.77 7.69 14.55; Si12 10.98 7.69 15.24; Si23 7.79 5.73 13.76; Si24 11.42 5.83 13.80; Si27 7.79 9.64 13.76; Si28 11.42 9.54 13.80; H159 7.02 7.68 17.03; H160 7.72 7.68 17.27"}, "run_times": ["relaxations with the learned potential PET-MAD and D3(BJ) (160 atoms): 48 s on 8 vCPUs (AMD EPYC).", "search for the step's paths with the learned potential PET-MAD and D3(BJ) (160 atoms): 1,281 s on 16 vCPUs (AMD EPYC).", "r²SCAN+rVV10 relaxation in our DFT code, with the learned potential PET-MAD choosing the steps, 4 runs (158 to 160 atoms): 80 to 115 s each on 16 vCPUs (AMD EPYC).", "r²SCAN+rVV10 single point in our DFT code, with a search for lower electronic states, 8 runs (158 to 160 atoms): 173 to 551 s each on 16 vCPUs (AMD EPYC, Intel Xeon).", "r²SCAN+rVV10 search for saddles and their ends in our DFT code, with the learned potential PET-MAD choosing the steps (160 atoms): 1,182 s on 16 vCPUs (AMD EPYC).", "r²SCAN+rVV10 relaxation of a molecule in our DFT code, with the learned potential PET-MAD choosing the steps (2 atoms): 18 s on 8 vCPUs (AMD EPYC).", "r²SCAN+rVV10 single point of a molecule in our DFT code, with a search for lower electronic states, 2 runs (2 atoms): 22 to 23 s each on 8 vCPUs (AMD EPYC).", "rev-vdW-DF2 single point of a molecule in our DFT code, with a search for lower electronic states (2 atoms): 17 s on 8 vCPUs (AMD EPYC).", "RPBE single point of a molecule in our DFT code, with a search for lower electronic states (2 atoms): 9 s on 8 vCPUs (AMD EPYC).", "HSE06-D3(BJ) single point of a molecule in our DFT code, with a search for lower electronic states (2 atoms): 15 s on 8 vCPUs (AMD EPYC).", "rev-vdW-DF2 single point in our DFT code, with a search for lower electronic states (160 atoms): 89 s on 16 vCPUs (AMD EPYC).", "RPBE single point in our DFT code, with a search for lower electronic states (160 atoms): 67 s on 16 vCPUs (AMD EPYC).", "HSE06-D3(BJ) single point in our DFT code, with a search for lower electronic states (160 atoms): 23 s on one H200.", "r²SCAN+rVV10 single point in our DFT code, with a search for lower electronic states (160 atoms): 371 s on 32 vCPUs (AMD EPYC).", "rev-vdW-DF2 single points on 3 structures in our DFT code, with a search for lower electronic states (160 atoms): 345 s on 16 vCPUs (AMD EPYC).", "RPBE single points on 3 structures in our DFT code, with a search for lower electronic states (160 atoms): 227 s on 16 vCPUs (AMD EPYC).", "HSE06-D3(BJ) single points on 3 structures in our DFT code, with a search for lower electronic states (160 atoms): 71 s on one H200.", "r²SCAN+rVV10 single points on 3 structures in our DFT code, with a search for lower electronic states (160 atoms): 1,308 s on 32 vCPUs (Intel Xeon).", "r²SCAN+rVV10 force constants by finite differences in our DFT code, 4 runs (158 to 160 atoms): 428 to 1,669 s each on 16 vCPUs (AMD EPYC, Intel Xeon).", "r²SCAN+rVV10 force constants by finite differences in our DFT code (2 atoms): 37 s on 8 vCPUs (AMD EPYC).", "single points of a molecule or a capped cluster in HSE06-D3(BJ), ωB97M-V, r²SCAN+rVV10, in a triple-zeta basis, in our DFT code, 5 runs (2 to 23 atoms): 5 to 42 s each on 8 vCPUs (AMD EPYC).", "CCSD(T) of a molecule or a capped cluster in a triple-zeta basis, with MP2 in a quadruple-zeta one, in our DFT code, 4 runs (21 to 23 atoms): 100 to 146 s each on 32 vCPUs (AMD EPYC).", "CCSD(T) of a molecule or a capped cluster in a triple-zeta basis, with MP2 in a quadruple-zeta one, in our DFT code (2 atoms): 5 s on 8 vCPUs (AMD EPYC)."]}